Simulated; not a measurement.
{"formula": "C16H18S2", "space_group": "P-1", "property": "Bader charges", "method": {"name": "r²SCAN+rVV10, with Bader's analysis of the density", "program": "our DFT code", "known_error": "In our tests on over 100 crystals, our DFT code's and VASP's mean charges of an element differed by 0.01 e in the median, and by about 0.3 e at most, in perchlorates, where our DFT code's match a calculation with all the electrons."}, "notes": ["Sites are numbered by element in the order of the structure's list, and are given only where an element's atoms differ by 0.05 e or more.", "A Bader charge is not an oxidation state: in a salt it's usually smaller, and in an alloy it also counts how the atoms share the space.", "Our own script averages the atoms' charges, and gives any maximum of the density on a bond between two like atoms of a non-metal or metalloid to those atoms.", "The remaining notes are on the crystal's structure and ground state.", "In a crystal of molecules, the gap in r²SCAN+rVV10 was typically 35 to 45% narrower than by G₀W₀ in our tests."], "structure": {"cell": {"a": 5.48, "b": 7.585, "c": 16.123, "alpha": 95.15, "beta": 95.01, "gamma": 90.41}, "sites": [["C", "2i", 0.0219, 0.1834, 0.0788], ["C", "2i", 0.0549, 0.1258, 0.2482], ["C", "2i", 0.1317, 0.4994, 0.5196], ["C", "2i", 0.1446, 0.7844, 0.7873], ["C", "2i", 0.1452, 0.4337, 0.6064], ["C", "2i", 0.1601, 0.7554, 0.8713], ["C", "2i", 0.2205, 0.0947, 0.1141], ["C", "2i", 0.2388, 0.0653, 0.1984], ["C", "2i", 0.2561, 0.294, 0.7782], ["C", "2i", 0.261, 0.2524, 0.8606], ["C", "2i", 0.3495, 0.5985, 0.1074], ["C", "2i", 0.3628, 0.0439, 0.389], ["C", "2i", 0.3521, 0.5559, 0.1894], ["C", "2i", 0.371, 0.019, 0.4818], ["C", "2i", 0.4498, 0.3905, 0.7529], ["C", "2i", 0.4568, 0.3063, 0.9182], ["H", "2i", 0.009, 0.2049, 0.013], ["H", "2i", 0.0352, 0.5164, 0.6475], ["H", "2i", 0.0787, 0.2967, 0.6033], ["H", "2i", 0.1022, 0.2495, 0.7345], ["H", "2i", 0.1097, 0.1762, 0.8789], ["H", "2i", 0.2105, 0.6333, 0.524], ["H", "2i", 0.2419, 0.4159, 0.4788], ["H", "2i", 0.1961, 0.5539, 0.0631], ["H", "2i", 0.2027, 0.4786, 0.2082], ["H", "2i", 0.2871, 0.7361, 0.7488], ["H", "2i", 0.2476, 0.9097, 0.4912], ["H", "2i", 0.3139, 0.6821, 0.8968], ["H", "2i", 0.3635, 0.0454, 0.0762], ["H", "2i", 0.3035, 0.1372, 0.5161], ["H", "2i", 0.3942, -0.0062, 0.2239], ["H", "2i", 0.4223, 0.9233, 0.3547], ["H", "2i", 0.4578, 0.2749, 0.9825], ["H", "2i", 0.479, 0.1553, 0.3773], ["S", "2i", 0.0486, 0.0908, 0.3543], ["S", "2i", 0.4625, 0.4489, 0.6499]], "relaxed_in": "r²SCAN+rVV10", "starting_structure": "a measured one from the Crystallography Open Database"}, "values": {"mean_charges_e": {"C": -0.05, "H": 0.04, "S": 0.04}, "charges_of_unlike_sites_e": {"C1": -0.04, "C2": -0.2, "C3": 0.03, "C4": -0.03, "C5": -0.1, "C6": -0.04, "C7": -0.04, "C8": -0.02, "C9": -0.03, "C10": -0.04, "C11": -0.04, "C12": -0.1, "C13": -0.02, "C14": 0.04, "C15": -0.2, "C16": -0.05, "H1": 0.04, "H2": 0.06, "H3": 0.04, "H4": 0.06, "H5": 0.06, "H6": 0.01, "H7": 0.02, "H8": 0.05, "H9": 0.07, "H10": 0.07, "H11": 0.01, "H12": 0.06, "H13": 0.05, "H14": 0.01, "H15": 0.07, "H16": 0.05, "H17": 0.04, "H18": 0.05}, "mean_basin_volumes_Å3": {"C": 10.4, "H": 6.4, "S": 25.4}}, "ground_state": {"method": "r²SCAN+rVV10", "program": "our DFT code", "energy_above_hull_meV_per_atom": 117, "magnetic_order": "none"}, "notes_on_the_results": {"notes": ["The remaining notes are on the crystal's structure and ground state.", "Its volume ends 8% smaller than in the measured structure from which it began. The calculation leaves out thermal and zero-point expansion."]}, "run_times": {"this_property": ["Our DFT code, r²SCAN+rVV10 single point with Bader charges (72 atoms, 60 k-points): 35 s on 16 vCPUs (AMD EPYC)."]}}